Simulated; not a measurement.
{"formula": "V4O3F9", "space_group": "P1", "property": "refractive index and optical absorption", "method": {"name": "r²SCAN+U by independent particles, moved to HSE06's gap, without excitons, local fields, phonons or spin–orbit coupling", "program": "dft", "known_error": "We have no test on magnets, and in our tests on 54 other crystals with direct gaps over 1.2 eV, it missed the refractive index measured below the gap by 3% on average."}, "notes": ["In a magnet one shift for all transitions is crude, and those within an ion's own shell, which colour many such crystals, are missing.", "The onsets share the error of HSE06's gap. In our tests on seven magnetic oxides of Ti or V, HSE06's gap was 0.9 to 2.2 eV wider than the measured one.", "Coordinates of k are in the reciprocal axes of the conventional cell.", "The remaining notes are on the crystal's structure and ground state.", "In our tests on five chlorides and bromides, the gap in r²SCAN with a U was up to 1.5 eV too narrow. We have tested no fluoride, whose gap may be several eV too narrow.", "r²SCAN+U can choose the wrong magnetic order, or give one to a crystal that really has none."], "caution": "The crystal's structure or ground state is in some doubt; see the notes after the results.", "structure": {"cell": {"a": 5.102, "b": 5.323, "c": 7.399, "alpha": 92.54, "beta": 90.24, "gamma": 90.41}, "sites": [["V", "1a", 0, 0, 0], ["V", "1a", 0.0041, 0.0253, 0.5094], ["V", "1a", 0.4733, 0.4812, 0.0022], ["V", "1a", 0.5137, 0.5166, 0.4974], ["O", "1a", 0.1862, 0.2718, 0.5431], ["O", "1a", 0.251, 0.1877, 0.9661], ["O", "1a", 0.758, 0.7006, 0.4629], ["F", "1a", 0.0771, 0.9611, 0.2556], ["F", "1a", 0.1745, 0.6834, 0.9466], ["F", "1a", 0.2613, 0.7737, 0.5663], ["F", "1a", 0.3735, 0.4964, 0.2537], ["F", "1a", 0.5776, 0.4737, 0.7531], ["F", "1a", 0.6866, 0.7894, 0.0446], ["F", "1a", 0.6829, 0.196, 0.4457], ["F", "1a", 0.7679, 0.282, 0.0634], ["F", "1a", 0.8679, -0.0032, 0.7523]], "relaxed_in": "r²SCAN+U (U = 1 eV on V)", "starting_structure": "a calculated one from the Alexandria database"}, "values": {"refractive_index_at_long_wavelengths": 1.82, "electronic_permittivity": 3.32, "refractive_index_at_589_nm": 1.9, "refractive_index_at_589_nm_by_polarisation": {"at 47° from a": 1.67, "at 20° from c": 1.69, "at 45° from a": 2.28}, "birefringence_at_long_wavelengths": 0.497, "birefringence_at_589_nm": 0.607, "abbe_number": 10, "onset_of_direct_absorption_at_1_per_μm_eV": 3.02, "onset_above_band_gap_eV": 0.19, "onset_of_direct_absorption_at_10_per_μm_eV": 3.1, "direct_absorption_at_589_nm_per_μm": 0, "efficiency_of_an_ideal_solar_cell_0.5_μm_thick_by_direct_absorption_percent": 3.9}, "ground_state": {"method": "r²SCAN+U", "program": "dft", "energy_above_hull_meV_per_atom": 16, "magnetic_order": "ferrimagnetic"}, "notes_on_the_results": {"notes": ["Every transition is moved up by 1.47 eV, which makes the least direct gap 3.02 eV, as in HSE06. The band gap in HSE06 is 2.83 eV, and without phonons nothing is absorbed between the two.", "The transition across r²SCAN+U's least direct gap, at a point near k = (0.38, 0.33, −0.04), is weak: its Kane energy 2|p|²/m is 0.02 eV, as a mean over polarisations. No transition at that point up to 3.0 eV higher has a mean Kane energy of 1 eV. But absorption is strong just above that gap, so the transition across the least direct gap doesn't describe the edge.", "The polarisations' onsets lie close together: their spread, from where one reaches 1 per μm to where all do, is 0.02 eV.", "Up to 10 eV, the mean ε₂, smoothed by 0.1 eV, has peaks of 3.5 at 3.5 eV, 4.8 at 6.3 eV, 3.5 at 7.4 eV and 3.0 at 8.9 eV.", "Sunlight (AM1.5G) offers 2.9 mA/cm² above the band gap of 2.83 eV, of which a film 500 nm thick on a mirror, with no reflection at its front, absorbs 1.7 by direct transitions. With only the radiative loss of a perfect absorber with that gap, a film's efficiency would be 3.9%.", "The remaining notes are on the crystal's structure and ground state.", "Another structure of this formula, one from the Materials Project in space group P1 too but with its atoms arranged differently, lies 16 meV per atom below the crystal."]}, "run_times": {"this_property": ["HSE06 single point with band energies (16 atoms, 32 k-points, bands at 1 k-point, spin-polarised): 95 s on 16 vCPUs (Intel Xeon).", "r²SCAN+U single point with independent-particle optics (16 atoms, 192 k-points, 48-point k-mesh for the optics, 134 bands, k·p interpolation between the k-points, spin-polarised): 1.9 min on 16 vCPUs (Intel Xeon).", "r²SCAN+U single point with independent-particle optics (16 atoms, 192 k-points, 1 k-point for the optics, 43 empty bands, spin-polarised): 63 s on 16 vCPUs (AMD EPYC).", "Together these used 73 vCPU-minutes."]}}